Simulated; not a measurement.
{"formula": "MnAlGe", "space_group": "P4/nmm", "property": "phonon spectrum", "method": {"name": "harmonic phonons by finite displacements in r²SCAN", "program": "The DFT code for the forces and phonopy 4.13 for the interpolation, with our own scripts for the force constants and sums", "known_error": "In our tests on crystals that r²SCAN makes magnetic metals, the highest optical frequency at Γ, without any longitudinal shift, was typically 4% from the measured one and at worst 19% (12 crystals), but it gave a stable ferromagnet (hcp Co) a large imaginary mode in two programs."}, "notes": ["The force constants are from frozen waves at 6 distinct wavevectors, on a superlattice that is at least 7 Å across.", "The electrons are smeared by 0.15 eV, which weakens any anomaly that comes from the Fermi surface.", "On a superlattice under 10 Å across the displacements may be off by 5% or more, since it has few of the long waves on which they rest.", "The sums over the modes are given whether or not the crystal survives to each temperature, and leave out anharmonicity, thermal expansion, the electrons' part and the spins' part.", "The k-points can move a metal's low modes far: in our tests a denser mesh raised one by half in one metal, and made a large imaginary one real in another.", "An instability that the Fermi surface causes between the calculated wavevectors could be missed, as could a weak one to a uniform strain.", "The Debye temperature is that of a Debye spectrum with the same mean frequency, and can lie far from the usual one, which rests on the sound waves.", "The dispersion's lines are in the reciprocal axes of the conventional cell, and run from Γ up to the wave that doubles the primitive cell. A point with * is interpolated, which is least sure for the lowest branches, and can make a real mode imaginary. On a superlattice under 10 Å across, a low mode with * can be off by half or more, as one was in our test of HfVGe.", "The remaining notes are on the crystal's structure and ground state.", "r²SCAN can give a metal moments that are too large, or that the real one lacks, and can choose the wrong order."], "values": {"has_imaginary_modes": false, "highest_frequency_cm-1": 376, "optical_frequencies_at_gamma_cm-1": [123, 123, 178, 198, 198, 225, 225, 253, 259, 259, 274, 307, 307, 337, 345], "frequencies_at_zone_boundary_cm-1": {"Z": [66, 66, 117, 117, 160, 167, 195, 195, 215, 215, 215, 245, 262, 262, 307, 307, 336, 376], "R": [120, 120, 144, 144, 162, 162, 206, 206, 207, 207, 216, 216, 259, 259, 284, 284, 352, 352], "M": [126, 126, 140, 140, 165, 165, 170, 170, 194, 194, 240, 240, 263, 263, 300, 300, 355, 355], "A": [131, 131, 139, 139, 143, 143, 171, 171, 199, 199, 271, 271, 275, 275, 307, 307, 341, 341], "X": [138, 138, 148, 148, 168, 168, 191, 191, 207, 207, 231, 231, 263, 263, 279, 279, 349, 349]}, "dispersion_cm-1": {"(ζ, 0, 0)": {"ζ = 0": [0, 0, 0, 123, 123, 178, 198, 198, 225, 225, 253, 259, 259, 274, 307, 307, 337, 345], "ζ = 1/8*": [36, 45, 53, 128, 132, 176, 196, 201, 222, 223, 242, 257, 269, 272, 301, 303, 339, 346], "ζ = 1/4*": [74, 87, 104, 142, 149, 170, 192, 208, 215, 220, 229, 252, 264, 276, 287, 294, 343, 348], "ζ = 3/8*": [109, 123, 146, 154, 161, 162, 182, 207, 212, 212, 225, 247, 252, 279, 279, 280, 347, 349], "ζ = 1/2": [138, 138, 148, 148, 168, 168, 191, 191, 207, 207, 231, 231, 263, 263, 279, 279, 349, 349]}, "(ζ, ζ, 0)": {"ζ = 0": [0, 0, 0, 123, 123, 178, 198, 198, 225, 225, 253, 259, 259, 274, 307, 307, 337, 345], "ζ = 1/8*": [43, 52, 87, 127, 143, 175, 193, 204, 221, 221, 236, 253, 269, 275, 298, 298, 341, 347], "ζ = 1/4*": [84, 102, 135, 155, 158, 169, 182, 206, 209, 217, 220, 247, 255, 280, 286, 289, 348, 350], "ζ = 3/8*": [115, 139, 140, 145, 155, 167, 173, 182, 201, 209, 226, 243, 257, 268, 293, 298, 353, 353], "ζ = 1/2": [126, 126, 140, 140, 165, 165, 170, 170, 194, 194, 240, 240, 263, 263, 300, 300, 355, 355]}, "(0, 0, ζ)": {"ζ = 0": [0, 0, 0, 123, 123, 178, 198, 198, 225, 225, 253, 259, 259, 274, 307, 307, 337, 345], "ζ = 1/8*": [24, 24, 48, 122, 122, 179, 197, 197, 223, 223, 252, 260, 260, 266, 307, 307, 336, 353], "ζ = 1/4*": [45, 45, 93, 121, 121, 180, 196, 196, 220, 220, 248, 249, 261, 261, 307, 307, 335, 364], "ζ = 3/8*": [61, 61, 118, 118, 133, 178, 195, 195, 216, 216, 226, 246, 261, 261, 307, 307, 336, 373], "ζ = 1/2": [66, 66, 117, 117, 160, 167, 195, 195, 215, 215, 215, 245, 262, 262, 307, 307, 336, 376]}}, "density_of_states": {"bin_width_cm-1": 20, "percent_of_modes": [0, 0, 1, 1, 2, 3, 10, 11, 8, 8, 12, 6, 8, 7, 10, 2, 1, 9, 1]}, "mean_frequency_cm-1": 216, "mean_frequency_by_element_cm-1": {"Mn": 213, "Al": 261, "Ge": 175}, "debye_temperature_of_the_mean_frequency_K": 415, "widest_gap_cm-1": 28, "branch_groups": [{"branches": 16, "range_cm-1": [0, 307], "kinetic_energy_percent": {"Mn": 36, "Ge": 36, "Al": 28}}, {"branches": 2, "range_cm-1": [335, 376], "kinetic_energy_percent": {"Al": 76, "Ge": 15}}], "zero_point_energy_meV_per_atom": 40.2, "vibrational_free_energy_meV_per_atom": {"50 K": 40, "100 K": 38, "200 K": 25, "298 K": 2, "600 K": -110, "1000 K": -318}, "vibrational_entropy_J_per_K_mol_atoms": {"50 K": 1.3, "100 K": 6.6, "200 K": 18.2, "298 K": 26.8, "600 K": 43.3, "1000 K": 55.9}, "isochoric_heat_capacity_J_per_K_mol_atoms": {"50 K": 3.7, "100 K": 12.3, "200 K": 20.2, "298 K": 22.6, "600 K": 24.3, "1000 K": 24.7}, "isochoric_specific_heat_at_298_K_J_per_g_K": 0.439, "mean_on_site_force_constant_N_per_m": {"Mn": 159, "Al": 116, "Ge": 149}, "rms_displacement_along_one_axis_at_298_K_Å": {"Mn": 0.069, "Al": 0.081, "Ge": 0.072}, "rms_displacement_along_one_axis_at_0_K_Å": {"Mn": 0.04, "Al": 0.052, "Ge": 0.039}, "rms_displacement_by_axis_at_298_K_Å": {"Mn": {"c": 0.064, "perpendicular to c": 0.072}, "Al": {"c": 0.071, "perpendicular to c": 0.086}, "Ge": {"c": 0.067, "perpendicular to c": 0.074}}}, "structure": {"origin_choice": 2, "cell": {"a": 3.859, "c": 5.981}, "sites": [["Mn", "2a", 0.75, 0.25, 0], ["Al", "2c", 0.25, 0.25, 0.2997], ["Ge", "2c", 0.25, 0.25, 0.7182]], "relaxed_in": "r²SCAN", "starting_structure": "a measured one from the Crystallography Open Database"}, "ground_state": {"method": "r²SCAN", "program": "dft", "energy_above_hull_meV_per_atom": 20, "magnetic_order": "ferromagnetic"}, "notes_on_the_results": {"notes": ["The zone's boundary is listed only where a wave doubles the cell. The softest mode there has 49% of its kinetic energy on Ge, 31% on Mn and 20% on Al, and moves the atoms mostly perpendicular to c.", "The forces are those of its calculated ferromagnetic order at 0 K."]}, "run_times": {"this_property": ["r²SCAN single point (6 atoms, 1,200 k-points, spin-polarised): 22 s on 4 vCPUs (AMD EPYC).", "r²SCAN single point, 19 runs (spin-polarised): from 25 s (6 atoms, 1,200 k-points) to 83 s (12 atoms, 600 k-points) on 16 vCPUs (AMD EPYC), summing to 17 min.", "phonopy, phonon spectrum and thermal properties from given force constants (6 atoms): 1 s on 4 vCPUs (AMD EPYC).", "phonopy, phonon density of states from given force constants (6 atoms): 1 s on 4 vCPUs (AMD EPYC).", "phonopy, phonon dispersion from given force constants (6 atoms): 2 s on 4 vCPUs (AMD EPYC).", "Together these used 4.5 vCPU-hours."]}}